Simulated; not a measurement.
{"defect": "Ge in place of Si", "place": "1.6 Å into the amorphous SiO₂ from interface 2, strained Si₀.₇₅Ge₀.₂₅(001) under SiO₂", "stack": "SiO₂ on strained Si₀.₇₅Ge₀.₂₅(001)", "series": ["Ge on the Si site of amorphous SiO₂ in a stack of SiO₂ on strained Si₀.₇₅Ge₀.₂₅(001), by its depth at interface 2, strained Si₀.₇₅Ge₀.₂₅(001) under SiO₂"], "model": "The clean cell has 208 atoms and is 10.9 × 10.9 Å in the plane. It repeats 18 Å of Si₀.₇₅Ge₀.₂₅ and 12 Å of amorphous SiO₂, with no vacuum. In the plane the Si₀.₇₅Ge₀.₂₅ has r²SCAN's lattice constant of Si (a = 5.444 Å). The alloy is ordered, but its atoms that bond to the film's anions are all Si, and so are those that bear H. Its band edges are those of a 16-atom cell of another order, which in r²SCAN lay within 0.06 eV (about 10% of the gap) of the mean of six random 64-atom ones. The film is one small, fully bonded network of about 2.2 g/cm³, which stands in for the glass. The channel's atoms with one, two and three bonds to O number 2, 5 and 2 at interface 1, and 2, 5 and 0 at interface 2. The cell has the bonds of a model of SiO₂ on Si(001). That is one of 48 networks that were annealed by switching bonds under a model of springs, with six H atoms on chosen sorts of site. The learned potential PET-MAD relaxed the lowest, and r²SCAN chose among eight for a low energy, a clean gap, a small field in the channel and a usual density. The cell was aged until 47 anneals and pushes with PET-MAD proposed nothing that r²SCAN put 0.01 eV lower. r²SCAN then relaxed its atoms and its period. A real interface has many local structures, and this is only one. The disorder of so small a cell leaves a built-in field of about 0.5 V/nm in the film, in HSE06, which shifts its levels with depth. The alloy's order has two planes of pure Si and two of half Ge in turn, which a trend with depth will follow. The three planes beside interface 2 have no Ge.", "method": "Plane-wave PAW DFT in our DFT code, with waves that fade out about a cutoff of 510 eV and end at 561, the one k-point (¼, ¼, ¼) and 0.01 eV of Gaussian smearing. The meta-GGA r²SCAN and the screened hybrid HSE06 each relaxed all the atoms, at a fixed lattice. The learned potential PET-MAD, which knows no charge, relaxed 46 starts near this site and proposed 11 forms. Rough neutral single points, and then the relaxed states' orbitals, suggested which charges could be stable with the Fermi level between about -1.6 and 2.5 eV on HSE06's scale below. No charge past ±4 was tried, nor past ±2 in a cell that differs from the clean one only by an O atom or an added H. r²SCAN relaxed the likeliest forms, and some that were built by rule, with the charge 0, −1 or −2. In each charge that it held, it also relaxed any new form among the lowest two that another learned potential found from those forms and 32 or more distortions. That search had two rounds, whose starts and forms are counted together, repeats included. The second had more and other distortions, and handed up to twice as many forms to r²SCAN. HSE06 relaxed the lowest of them and further starts, with the charge 0 or −1. Each charge's lowest state was then solved again, in every functional, with a free spin and a search for lower electronic states. A charge counts only if it stays at the defect. Its periodic images are removed by this study's own solution of Komsa and Pasquarello's model, with a Gaussian charge and a fitted dipole between layers of calculated permittivity, lined up at the far atoms. As a check, HSE06 relaxed each state again in a cell of twice the area, without that search. A layer's band edges are calculated apart, in the same functional on a k-mesh, and lined up by the potential at its inner atoms. They are the bulk material's, and lack a thin layer's confinement, though a monolayer's are those of the lone sheet. A crystal's have r²SCAN's shift from spin–orbit coupling, which nothing else has, and a glass's lie in the tails of its bands. No energy has vibrations or temperature.", "known_errors": "Against 10 measured levels of dangling bonds at Si and SiC under SiO₂, HSE06 was 0.58 eV off on average (28% of the gap). That failed our check, as it did no better between like cases than predicting no change. On Si its +1/0 levels were on average 0.31 eV too low (28%), and its 0/−1 levels 0.13 eV too high (12%). On SiC those of a C adatom over a second-layer C, which may not be the measured centre, were 2.01 eV too high (62%). Against 46 measured levels of main-group defects in bulk crystals, placed in the middle of such stacks' channels, HSE06 gave a value for 43, and was 0.13 eV off on average (7% of the gap). That missed our marks, but beat predicting no change between like cases. Against 24 measured levels of transition metals placed likewise, HSE06 was 0.18 eV off on average (13% of the gap). That passed our check. Against 9 measured levels in insulators, which are less surely assigned, HSE06 gave a value for 7, and was 0.54 eV off on average (8% of the insulator's calculated gap), mostly too low. That missed our marks, but beat predicting no change between like cases. Against 36 measured valence offsets at insulators, HSE06 was 0.73 eV off on average (36% of their size), mostly too low. That missed our marks, but beat predicting no change between like cases. HSE06's isotropic hyperfine couplings were a median of 22% from 9 measured ones. That missed our marks, but beat predicting no change between like cases. A 4×4 k-mesh moved r²SCAN's formation energies of seven defects by up to 0.03 eV (about 1%) in a stack on Si that is 12 Å wide, and a Si vacancy's by 0.18 eV (about 5%) in one of 11 Å. The search for forms had one round unless the method says two, and it can miss a lower one, above all in a glass. After one round, a harder search put some charge over 0.1 eV lower in r²SCAN in 18 of 70 random defects, by 0.55 eV on average (19% of those formation energies) and up to 1.3. After two, a third round did so in 8 of 50 others, by 0.47 eV on average (23% of those formation energies) and up to 1.0. A state with fewer than two unpaired electrons had our DFT code's light search for lower electronic states, and its standard one lowered none of 180 such states. In 139 defects, VASP's r²SCAN levels on the same structures differed by 0.02 eV on average (0.8% of the first layer's HSE06 gap).", "notes": ["None of the other charges that were tried gave HSE06 a deep level in that range. This cell can't show a shallow level.", "The defect may have further levels in its own layer's wider gap, since a charge whose orbital lies in the bands of Si₀.₇₅Ge₀.₂₅ can't be kept on it here."], "conventions": "Edges, levels and orbitals count from each functional's own valence edge of Si₀.₇₅Ge₀.₂₅, where that layer comes nearest to the defect. A formation energy has the Fermi level there, and exchanges atoms with Ge and Si. A solid element has its r²SCAN structure, a dense k-mesh, and no spin unless it's Cr, Mn, Fe, Co or Ni. Atoms keep their numbers in the clean stack. The near atoms' places count from the defect's centre, with z across the layers. Each is at its periodic image nearest that, so a bond may cross the cell's edge. An IAO charge is an atom's charge in our DFT code's intrinsic atomic orbitals.", "the_site_in_the_clean_stack_in_HSE06": {"atoms": [{"atom": "Si120", "bonds_angstrom": ["O 1.610", "O 1.618", "O 1.619", "O 1.625"], "bond_angles_degrees": [105.8, 108.1, 110.1, 110.3, 111.1, 111.6], "iao_charge": 1.83}]}, "band_edges_eV": {"HSE06": {"Si₀.₇₅Ge₀.₂₅": {"valence": 0.0, "conduction": 0.91}, "amorphous SiO₂": {"valence": -4.29, "conduction": 3.18}}, "HISS": {"Si₀.₇₅Ge₀.₂₅": {"valence": 0.0, "conduction": 1.17}, "amorphous SiO₂": {"valence": -4.81, "conduction": 3.73}}, "TASK": {"Si₀.₇₅Ge₀.₂₅": {"valence": 0.0, "conduction": 0.84}, "amorphous SiO₂": {"valence": -4.04, "conduction": 4.45}}, "r²SCAN": {"Si₀.₇₅Ge₀.₂₅": {"valence": 0.0, "conduction": 0.57}, "amorphous SiO₂": {"valence": -3.68, "conduction": 2.69}}, "G₀W₀ from HSE06, in the bulk crystal, on HSE06's scale, with no like correction to the defect's levels": {"known_error": "G₀W₀'s edges aren't shown to be better than the hybrids'. It has no vertex terms or vibrations, its gap of Si is 1.41 eV, or 26% over the 1.12 measured at room temperature, and a start from r²SCAN made seven crystals' gaps 6 to 15% narrower.", "Si₀.₇₅Ge₀.₂₅": {"valence": -0.55, "conduction": 0.63}}}, "lowest held charges as the Fermi level rises through the gap of Si₀.₇₅Ge₀.₂₅": {"HSE06": ["0"], "HISS": ["0"], "TASK": ["0"], "r²SCAN": ["0"]}, "charge_states": [{"charge": "0", "formation_energy_eV": {"HSE06": 3.73, "HISS": 3.9, "r²SCAN": 3.83}, "in_HSE06": {"net_spin_moment_mu_B": 0, "atoms": [{"atom": "Ge209", "bonds_angstrom": {"O155": 1.717, "O170": 1.73, "O161": 1.731, "O202": 1.74}, "bond_angles_degrees": [105.4, 107.7, 107.8, 110.3, 112.3, 113.5], "iao_charge": 1.71}], "new_bonds_angstrom": {"O155–Ge209": 1.72, "O161–Ge209": 1.73, "O170–Ge209": 1.73, "O202–Ge209": 1.74}, "largest_move_of_a_host_atom_angstrom": {"within 5 Å": 0.19, "beyond": 0.08}, "included_correction_for_periodic_images_eV": 0.0, "near_atoms_angstrom": {"Ge209": [0.0, 0.0, 0.0], "O155": [1.14, 0.75, 1.04], "O170": [0.87, -1.05, -1.06], "O161": [-1.17, -0.96, 0.84], "O202": [-0.78, 1.3, -0.85], "Si133": [-1.6, 2.64, -0.46], "Si140": [0.74, -1.61, -2.58], "Si4": [-1.71, -1.66, 2.22], "Si5": [1.65, 1.53, 2.37], "O187": [-1.67, 2.87, 1.14], "O143": [-0.72, -2.3, -2.76], "O163": [1.04, -0.34, -3.56], "O178": [-3.08, 2.43, -1.06], "O185": [3.8, -1.36, 0.76], "O151": [-2.92, -2.72, -1.44], "O181": [-0.95, 4.0, -1.04], "H110": [1.59, -3.83, 0.91]}}, "change of HSE06's formation energy in a cell of twice the area, eV": 0.0, "higher_forms_without_the_electronic_search": {"HSE06": [{"eV_higher": 0.25, "net_spin_moment_mu_B": 0, "new_bonds_angstrom": {"Si4–Ge209": 2.56, "Si15–O161": 1.65, "O155–Ge209": 1.78, "O170–Ge209": 1.78, "O202–Ge209": 1.78}, "broken_bonds_angstrom": {"Si4–Si15": 3.13}}], "r²SCAN": [{"eV_higher": 0.15, "net_spin_moment_mu_B": 0, "new_bonds_angstrom": {"Si4–Ge209": 2.57, "Si15–O161": 1.65, "O155–Ge209": 1.79, "O170–Ge209": 1.78, "O202–Ge209": 1.79}, "broken_bonds_angstrom": {"Si4–Si15": 3.13}}, {"eV_higher": 0.22, "net_spin_moment_mu_B": 0, "new_bonds_angstrom": {"Si4–Ge209": 2.54, "Si10–O161": 1.65, "O155–Ge209": 1.78, "O170–Ge209": 1.77, "O202–Ge209": 1.79}, "broken_bonds_angstrom": {"Si4–Si10": 3.12}}, {"eV_higher": 0.34, "net_spin_moment_mu_B": 0, "new_bonds_angstrom": {"Si5–O202": 1.67, "Si14–O155": 1.69, "O161–Ge209": 1.83, "O170–Ge209": 1.78}, "broken_bonds_angstrom": {"Si5–Si14": 3.1}}]}}], "to_add_to_HSE06's_formation_energies_eV": {"with Si from amorphous SiO₂ that is in equilibrium with the element O": -8.58}, "charges_tried_and_not_held": {"HSE06": {"−1": "an electron lay in the stack's own empty states, wholly or in part"}, "r²SCAN": {"−1": "an electron lay in the stack's own empty states, wholly or in part", "−2": "an electron lay in the stack's own empty states, wholly or in part"}}, "agreement_of_the_functionals": {"formation_energies_of_one_sign": "1 of 1"}, "run_times": ["r²SCAN relaxation in our DFT code, 11 runs (208 atoms): 37 to 309 s each on 16 vCPUs (AMD EPYC, AMD EPYC 9755, Intel Xeon).", "search of the defect's forms with the learned potential PET-MAD, 2 runs (208 atoms): 140 to 191 s each on 16 vCPUs (Intel Xeon).", "r²SCAN single point with a search for lower states in our DFT code, 2 runs (208 atoms): 97 to 142 s each on 16 vCPUs (AMD EPYC, Intel Xeon).", "r²SCAN rough single points on the proposed forms in our DFT code, 4 runs (208 atoms): 21 to 138 s each on 16 vCPUs (AMD EPYC, Intel Xeon, Intel Xeon 6975P-C).", "relaxations with a learned potential, and not DFT, 2 runs (208 atoms): 6 to 10 s each on one shared H100.", "HSE06 relaxation in our DFT code, 4 runs (208 atoms): 221 to 902 s each on 16 vCPUs (AMD EPYC, Intel Xeon, Intel Xeon 6975P-C).", "HSE06 single point with a search for lower states in our DFT code (208 atoms): 34 s on one H100.", "HSE06 single point with a search for lower states in our DFT code (208 atoms): 370 s on 32 vCPUs (AMD EPYC).", "HISS single point with a search for lower states in our DFT code (208 atoms): 488 s on 32 vCPUs (AMD EPYC).", "HISS single point with a search for lower states in our DFT code (208 atoms): 58 s on one H200.", "TASK single point with a search for lower states in our DFT code, 2 runs (208 atoms): 91 to 163 s each on 16 vCPUs (AMD EPYC, Intel Xeon 6975P-C).", "HSE06 relaxation in our DFT code (416 atoms): 40 s on one H200.", "HSE06 relaxation in our DFT code (416 atoms): 761 s on 32 vCPUs (Intel Xeon)."]}